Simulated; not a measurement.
{"formula": "Mg3InGa8", "space_group": "P3m1", "property": "electric field gradients and quadrupole couplings", "method": {"name": "r²SCAN", "program": "dft", "known_error": "In our tests on 74 crystals, 83 quadrupole couplings of various elements lay typically 10% from the measured ones, and within 25% four times in five, though small ones can be far off."}, "notes": ["The gradients are for atoms at rest. Vzz is the tensor's principal value of largest size. A coupling is the size of eQVzz/h, for the isotope's tabulated quadrupole moment Q (Stone, IAEA, INDC(NDS)-0833, 2021). A site's number counts its element's sites in the structure's order.", "Spin–orbit coupling is left out, which can move the gradients at and beside In. In our tests it moved some heavy elements' by next to nothing, and Bi's in Bi₂Se₃ by over half."], "caution": "Some of these results are doubtful; see the notes after them.", "structure": {"cell": {"a": 5.726, "c": 8.068}, "sites": [["Mg", "1a", 0, 0, 0], ["Mg", "1a", 0, 0, 0.372], ["Mg", "1b", "1/3", "2/3", 0.5016], ["In", "1b", "1/3", "2/3", 0.8685], ["Ga", "1c", "2/3", "1/3", 0.4423], ["Ga", "1c", "2/3", "1/3", 0.9357], ["Ga", "3d", 0.4924, 0.5076, 0.1903], ["Ga", "3d", 0.8442, 0.1558, 0.6857]], "relaxed_in": "r²SCAN", "starting_structure": "a calculated one from the Alexandria database"}, "values": {"sites": {"Mg1": {"Vzz_1e21_V_per_m2": -1.0, "asymmetry": 0.0, "isotope": "25Mg", "quadrupole_coupling_size_MHz": 4.8, "highest_NQR_line_MHz": 1.44}, "Mg2": {"Vzz_1e21_V_per_m2": -0.87, "asymmetry": 0.0, "isotope": "25Mg", "quadrupole_coupling_size_MHz": 4.18, "highest_NQR_line_MHz": 1.25}, "Mg3": {"Vzz_1e21_V_per_m2": -0.7, "asymmetry": 0.0, "isotope": "25Mg", "quadrupole_coupling_size_MHz": 3.38, "highest_NQR_line_MHz": 1.02}, "In": {"Vzz_1e21_V_per_m2": -8.25, "asymmetry": 0.0, "isotope": "115In", "quadrupole_coupling_size_MHz": 154, "highest_NQR_line_MHz": 25.7}, "Ga1": {"Vzz_1e21_V_per_m2": -3.28, "asymmetry": 0.0, "Vzz_axis": "along c", "isotope": "69Ga", "quadrupole_coupling_size_MHz": 13.6, "highest_NQR_line_MHz": 6.78}, "Ga2": {"Vzz_1e21_V_per_m2": -3.8, "asymmetry": 0.0, "Vzz_axis": "along c", "isotope": "69Ga", "quadrupole_coupling_size_MHz": 15.7, "highest_NQR_line_MHz": 7.87}, "Ga3": {"Vzz_1e21_V_per_m2": -2.15, "asymmetry": 0.11, "Vzz_axis": "at 55° to its shortest bond (to Ga)", "isotope": "69Ga", "quadrupole_coupling_size_MHz": 8.88, "highest_NQR_line_MHz": 4.45}, "Ga4": {"Vzz_1e21_V_per_m2": -3.74, "asymmetry": 0.82, "Vzz_axis": "along c", "isotope": "69Ga", "quadrupole_coupling_size_MHz": 15.4, "highest_NQR_line_MHz": 8.54}}}, "ground_state": {"method": "r²SCAN", "program": "dft", "energy_above_hull_meV_per_atom": 125, "magnetic_order": "none"}, "notes_on_the_results": {"notes": ["By Löwdin's projections, Ga1's p orbital along the axis of Vzz holds 0.73 electrons, and the two across it 0.83 each on average; Ga2's p orbital along the axis of Vzz holds 0.71 electrons, and the two across it 0.73 each on average; Ga4's p orbital along the axis of Vzz holds 0.88 electrons, and the two across it 0.70 each on average. These counts move charge from anions to cations, so they compare only between sites with like neighbours, and to about 0.03 electron. In our tests an imbalance of under 0.2 electron followed the gradient poorly.", "At Mg1, Mg2, Mg3 and In, a coarser mesh of k-points may change the gradient by up to a quarter, or by 0.04 × 10²¹ V/m² where it is small.", "Where the asymmetry is near 1, Vzz's sign and axis say little."]}, "run_times": {"this_property": ["r²SCAN single point with electric field gradients (12 atoms, 972 k-points): 24 s on 16 vCPUs (Intel Xeon).", "r²SCAN single point with electric field gradients (12 atoms, 450 k-points): 62 s on 4 vCPUs (Intel Xeon).", "r²SCAN single point (12 atoms, 450 k-points): 83 s on 4 vCPUs (Intel Xeon).", "Together these used 16 vCPU-minutes."]}}